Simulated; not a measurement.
{"formula": "Li3Cd2PtO6", "space_group": "C2/m", "property": "band gap", "method": {"name": "HSE06, without phonons or spin–orbit coupling", "program": "dft", "known_error": "In our tests HSE06 and r²SCAN disagreed on which magnets are half-metals, as on Co₂MnSi and Co₂FeSi, and we have no test of one spin's gap against measurement."}, "notes": ["HSE06 exaggerates a metal's splitting of the spins, and can make a half-metal of one that really has no such gap, or no moments.", "The calculation keeps the crystal's symmetry, so it could miss a gap that needs orbitals or charges to order, or atoms to pair.", "Spin–orbit coupling, which is left out, can open a gap in a partly filled 4d or 5d shell.", "The remaining notes are on the crystal's structure and ground state.", "Without a U, r²SCAN can turn an insulating oxide or halide with moments into a metal.", "The magnetic orders were compared without spin–orbit coupling, which is strong on Pt, and can change which is lowest.", "r²SCAN can give a metal moments that are too large, or that the real one lacks, and can choose the wrong order."], "caution": "The crystal's structure or ground state is in some doubt; see the notes after the results.", "structure": {"cell": {"a": 5.484, "b": 9.874, "c": 5.135, "beta": 109.12}, "sites": [["Li", "2a", 0, 0, 0], ["Li", "4g", 0, 0.3672, 0], ["Cd", "4h", 0, 0.1709, 0.5], ["Pt", "2d", 0, 0.5, 0.5], ["O", "4i", 0.2729, 0, 0.7354], ["O", "8j", 0.2179, 0.3573, 0.7432]], "relaxed_in": "r²SCAN", "starting_structure": "a calculated one from the Alexandria database"}, "values": {"band_gap_eV": 0.0, "gap_of_one_spin_eV": 3.98, "sizes_of_the_largest_moments_within_atomic_spheres_μB": {"Pt": 0.37}}, "ground_state": {"method": "r²SCAN", "program": "dft", "energy_above_hull_meV_per_atom": 42, "band_gap_eV": 0.0, "band_gap_with_spin_orbit_eV": 0.0, "magnetic_order": "ferromagnetic", "kind_of_order_is_decided_in_this_method": false}, "notes_on_the_results": {"notes": ["It is a half-metal in HSE06: the majority spin has a gap of 3.98 eV, with the Fermi level about 0.3 eV above the gap's lower edge.", "In r²SCAN it isn't a half-metal.", "The remaining notes are on the crystal's structure and ground state.", "The magnetic order is undecided, since the lowest states are too close to rank with confidence.", "The ground state's Fermi level lies about 0.4 eV below a gap of about 2.4 eV, with 1 hole between them for every 12 atoms.", "Spin–orbit coupling takes the ground state's density of states at the Fermi level from 0.35 to 0.51 per eV per atom. So large a change may come from a sharp peak, and is then unreliable.", "Spin–orbit coupling takes the ground state's largest spin moment from 0.31 to 0.17 μB."]}, "run_times": {"this_property": ["HSE06 single point with band energies (12 atoms, 135 k-points, bands at 15 k-points, spin-polarised): 75 s on 16 vCPUs (Intel Xeon).", "PBEsol+U single point (12 atoms, 3×3×3 k-mesh, spin-polarised): 6 s on 4 vCPUs (Intel Xeon).", "HSE06 single point (12 atoms, 135 k-points, spin-polarised): 95 s on 16 vCPUs (Intel Xeon).", "Together these used 46 vCPU-minutes."]}}